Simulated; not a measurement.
{"formula": "Sm2Ta2O7Cl2", "space_group": "C2/m", "property": "electronic permittivity and Born charges", "method": {"name": "HSE06 perturbation theory, with the ions held, on the structure from r²SCAN", "program": "our DFT code", "known_error": "In our tests of HSE06 on 19 crystals without moments, the electronic permittivity was typically 2% from the measured one, and at worst 35% too low, but no tested crystal had 4f in the core."}, "notes": ["The indices and the reflectance, at normal incidence, hold well below the gap and above the vibrations, and the polarisability is by Clausius and Mossotti's relation. A single permittivity is a mean over directions, and the single index and the reflectance follow from the mean electronic permittivity. The principal indices are listed lowest first, and the birefringence is their spread.", "Tensors have x along a and y in the plane of a and b, and a Born tensor is that of the atom at its site's listed position, with a row for each direction of the field. An element's sites are numbered in the structure's order.", "The structure's stability wasn't tested in HSE06.", "The values leave out spin–orbit coupling.", "The remaining notes are on the crystal's structure and ground state.", "Sm is calculated as trivalent, with its 4f electrons held in the core, so their moment and levels are left out. Its PAW file is pslibrary's, regenerated with an added f projector that was set by agreement with VASP.", "Sm's empty 4f level may really lie below the conduction band, and narrow the gap.", "The gap in r²SCAN is usually too narrow, unless a real 4f level lies inside it.", "The ground state's values with spin–orbit coupling are our DFT code's without it, plus the changes that VASP finds in r²SCAN, since our DFT code can't add it with our PAW files that hold 4f electrons in the core."], "values": {"electronic_permittivity": 4.26, "refractive_index": 2.07, "principal_refractive_indices": [2.033, 2.07, 2.092], "birefringence": 0.058, "reflectance_below_the_gap": 0.121, "electronic_polarisability_Å3_per_formula_unit": 23.4, "electronic_permittivity_tensor": [[4.17, 0, -0.06], [0, 4.38, 0], [-0.06, 0, 4.25]], "born_charges_e": [{"site": "Sm", "mean": 3.99, "tensor": [[4.08, 0, 0.06], [0, 3.96, 0], [0.09, 0, 3.93]]}, {"site": "Ta", "mean": 6.94, "tensor": [[6.37, 0, -0.58], [0, 7.8, 0], [-0.46, 0, 6.67]]}, {"site": "O1", "mean": -2.98, "tensor": [[-1.24, 0, 1.02], [0, -1.22, 0], [0.9, 0, -6.48]]}, {"site": "O2", "mean": -2.59, "tensor": [[-3.69, 0, 0.65], [0, -1.93, 0], [0.6, 0, -2.15]]}, {"site": "O3", "mean": -2.65, "tensor": [[-3.77, 0, -0.38], [0, -2.22, 0], [-0.37, 0, -1.96]]}, {"site": "O4", "mean": -2.98, "tensor": [[-1.48, 0, -0.18], [0, -5.79, 0], [-0.27, 0, -1.69]]}, {"site": "Cl", "mean": -1.22, "tensor": [[-0.89, 0, -0.08], [0, -1.21, 0], [-0.03, 0, -1.56]]}]}, "structure": {"cell": {"a": 15.309, "b": 3.902, "c": 6.87, "beta": 113.84}, "sites": [["Sm", "4i", 0.3071, 0, 0.3369], ["Ta", "4i", 0.0348, 0, 0.2994], ["O", "2a", 0, 0, 0], ["O", "4i", 0.0819, 0, 0.6547], ["O", "4i", 0.1761, 0, 0.4333], ["O", "4i", 0.4532, 0, 0.6592], ["Cl", "4i", 0.3211, 0, 0.9342]], "relaxed_in": "r²SCAN", "starting_structure": "a calculated one from the Materials Project"}, "ground_state": {"method": "r²SCAN", "program": "our DFT code", "energy_above_hull_meV_per_atom": 0, "magnetic_order_without_4f_moments": "none"}, "notes_on_the_results": {"notes": ["The field's first k-mesh was too coarse, so HSE06's response is from a finer one."]}, "run_times": {"this_property": ["Our DFT code, HSE06 single point (13 atoms, 15 k-points): 16 s on 16 vCPUs (AMD EPYC).", "Our DFT code, HSE06 DFPT permittivity and Born charges with their ground state, 2 runs (13 atoms): 2.4 min (15 k-points) and 5.0 min (48 k-points) on 16 vCPUs (AMD EPYC).", "Together these used 2.0 vCPU-hours."]}}